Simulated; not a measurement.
{"fragment": "TaI", "formula": "TaI", "covered_by": "Si*, 24 in the cell, or 15.7 a nm²", "face": "TaSi₂(10-12)", "about": "Part of a network of reactions for the thermal atomic layer deposition of TaSi2 on itself. The slab was cut from the crystal at rev-vdW-DF2's lattice (a = 4.800, c = 6.586 Å), and is 7.6 Å thick, with its lowest 52% of atoms held and Si outermost. In rev-vdW-DF2 it had the lowest surface energy of 24 endings of 6 low-index faces that aren't polar, each in its smallest cell, at chemical potentials midway between those of the film's equilibria with its two neighbouring solids. In rev-vdW-DF2's tests of this slab with Cl, CO and an adatom, a finer k-mesh than the energies' moved an energy of adsorption by up to 0.009 eV (0.6%), a wider cell (where the site was the same) by 0.01 eV (0.7%), and more held layers by 0.06 eV (3.8%), where the percentages are of those energies' mean size.", "method": "Plane-wave PAW DFT in our DFT code. rev-vdW-DF2 made the structures and vibrations, from starts that learned potentials proposed, and r²SCAN+rVV10, optB88-vdW and RPBE are single points on those structures. optB88-vdW is close kin to rev-vdW-DF2, so their agreement shows little. RPBE has no dispersion, so it binds large fragments too weakly, to the slab and to each other. A star marks what is adsorbed. Energies are electronic, with no zero-point energy unless they say so. PET-MAD ran with D3 dispersion. The slab is Ta27Si60, with its lowest 45 atoms held, in a cell of 1.53 nm² by 25 Å, with a dipole correction. Its k-mesh is 2×2 shifted for structures and 3×3 shifted for energies, which are extrapolated from a Gaussian smearing of 0.2 eV. Each energy had a search for lower electronic states. rev-vdW-DF2's also tested for a magnet, and the other methods have spin only where it found one. In a bond or a structure the slab's atoms are marked (s) and the layer's (l), and z is from the slab's highest atom under the layer alone. Atoms count as bonded within 1.22 times the sum of their covalent radii plus 0.1 Å, and hollows of different stacking aren't told apart. Wavenumbers are with the slab held still, so by the reduced mass the stretch of a bond to one of its atoms is too low, by up to about half where that atom is much the lighter. The layer is held still too, so the stretch of a heavy atom's bond to one of its light atoms can be several times too low. The layer serves as the surface. Its atoms stay near their places in the lowest arrangement found in which all touch the slab, and none of the slab's moves by over about 1.8 Å. Each energy is taken against that layer alone. Whatever the equation names is added to the whole layer. Whether such a layer would form, or last at a process's temperature, isn't tested here.", "the_layer_alone_in_rev-vdW-DF2": {"copies_by_their_bonds": {"Si to 1 Si": 7, "Si to 1 Si and 1 Ta": 4, "Si to 2 Si and 1 Ta": 4, "Si to 3 Si and 1 Ta": 3, "no bond to the slab": 2, "Si to 1 Si and 2 Ta": 2, "Si to 3 Si and 2 Ta": 1, "Si to 2 Si and 2 Ta": 1}, "contacts_of_bonding_length_between_copies": {"Si–Si": 36}, "it_rebuilds_the_face": "It moves atoms of the slab by up to about 1.6 Å."}, "known_errors": ["Against 9 binding energies of H, O and small molecules on Ru, Rh and Ir, derived from measurements, the mean absolute error was 0.33 eV (29% of the mean size) in rev-vdW-DF2, 0.49 (43%) in r²SCAN+rVV10, 0.33 (29%) in optB88-vdW and 0.29 (25%) in RPBE. In rev-vdW-DF2, all of them were too strong. RPBE's error is mostly that of NH₃ and two alkanes, which it binds too weakly or not at all. In rev-vdW-DF2, 7 differences between them of over 0.2 eV (0.61 on average) were 25% off, and 100% had the right sign. So rev-vdW-DF2 missed our pass mark (0.2 eV and 25%, with differences under 50% off and 85% right in sign). Trends between faces are barely tested. No measured case had a halogen, a precursor or a large ligand, or was on Mo or a compound.", "In all 26 whole reactions that were checked against tabulated enthalpies (of metal halides, carbonyls and RuO₄), all four methods put the way from the gaseous precursor to the film too far uphill, by a mean 1.6 to 1.9 eV a molecule (47% to 57% of the mean size). Their spread doesn't show this error, and how it's shared among the steps is unknown.", "That check is of clean faces. Among spectators only two values were checked, water's binding among O on Ru and CO's barrier to burning among O on Rh (with 0.44 of a layer, against the measured 0.5), and the mean absolute error was 0.18 eV (20% of the mean size) in rev-vdW-DF2, 0.33 (37%) in r²SCAN+rVV10, 0.18 (21%) in optB88-vdW and 0.27 (30%) in RPBE. These are too few for a pass.", "A lower arrangement may exist. A fragment that is no step's reactant has seldom had such a start.", "Of 161 random states and tops on covered faces, a search twice as long from another seed found one lower by over 0.1 eV for 29 (18%), by 1.12 eV at most, and only a higher one for 25. It found one for 1 of the 2 that had none.", "In 14 random cases with no spin in the narrower cells, VASP's r²SCAN+rVV10 gave the saddles' heights over their two ends within 0.008 eV of this program's on average (1.0% of their mean size), and 0.04 eV at worst."], "search": "The learned potential PET-MAD relaxed 40 starts, and then 16 changes to the lowest. Another learned potential relaxed the lowest again, with more starts. DFT relaxed 3 of the proposed structures.", "reaction": "Ta(solid) + HI(g) → TaI* + 0.5 H2(g)", "its_energy_eV": {"covered": {"rev-vdW-DF2": -2.14, "r²SCAN+rVV10": -2.32, "optB88-vdW": -2.09, "RPBE": -1.78, "range": "0.54 eV, 26% of their mean size (0.23 eV without RPBE)", "signs": "agree"}, "clean": {"rev-vdW-DF2": -1.71, "r²SCAN+rVV10": -1.95, "optB88-vdW": -1.74, "RPBE": -1.62}}, "rise_from_the_clean_face_eV": {"rev-vdW-DF2": -0.42, "r²SCAN+rVV10": -0.38, "optB88-vdW": -0.35, "RPBE": -0.16, "range": "0.26 eV, 79% of their mean size (0.07 eV without RPBE)", "signs": "agree"}, "in_rev-vdW-DF2": {"bonded": "Ta to 6 Si and 1 Ta", "bonded_on_the_clean_face": "Ta to 5 Si and 2 Ta", "bonds_to_the_slab_Å": {"Ta1–Si(l)": [2.51, 2.55, 2.64, 2.68, 2.69], "Ta1–Si(s)": [2.61], "Ta1–Ta(s)": [3.15]}, "own_bonds_Å": {"Ta1–I2": 2.71}, "bader_charge_e": 0.53, "bader_charges_e": {"Ta1": 0.97, "I2": -0.45}, "work_function_eV": {"the_layer_alone": 4.64, "with_it": 4.77}, "wavenumbers_cm-1": "25 39 95 137 151 186", "structure_Å": "Ta1 0.00 0.00 1.69; I2 0.70 -0.55 4.26; Ta(s) 1.08 0.65 -1.20; Si(s) -1.35 -0.53 -0.48; Si(l) -0.79 -2.51 1.12; Si(l) -2.46 0.46 1.94; Si(l) 1.61 -1.58 0.24; Si(l) -0.61 2.17 0.51; Si(l) 2.00 1.69 1.41"}, "doubts": ["Some of these results are doubtful; see the notes after them."], "notes_on_the_results": {"doubts": ["TaI* moves distant atoms of the slab or the layer by up to 0.62 Å, so its energy may include a change of the face itself.", "The layer itself may not last. In rev-vdW-DF2 a structure of it in which a copy rose out of contact with the slab lay 0.34 eV lower, and was set aside."]}, "run_times": ["a search for a fragment's layers with the learned potential PET-MAD (120 atoms): 3,167 s on 16 vCPUs (AMD EPYC).", "anneals by molecular dynamics, and relaxations with a learned potential, and not DFT (111 atoms): 125 s on one shared H100.", "relaxations with a learned potential, and not DFT, 2 runs (111 to 113 atoms): 2 to 12 s each on one shared H100.", "rev-vdW-DF2 relaxation of a slab in our DFT code, 8 runs (111 to 113 atoms): 98 to 452 s each on 16 vCPUs (AMD EPYC, Intel Xeon).", "rev-vdW-DF2 single point on a slab in our DFT code, with a search for lower electronic states, 7 runs (111 to 113 atoms): 44 to 1,413 s each on 16 vCPUs (AMD EPYC, Intel Xeon).", "a search for a fragment's poses with the learned potential PET-MAD (113 atoms): 235 s on 16 vCPUs (AMD EPYC).", "r²SCAN+rVV10 single point on a slab in our DFT code, with a search for lower electronic states, 3 runs (111 to 113 atoms): 173 to 579 s each on 16 vCPUs (AMD EPYC, Intel Xeon).", "optB88-vdW single point on a slab in our DFT code, with a search for lower electronic states, 3 runs (111 to 113 atoms): 78 to 264 s each on 16 vCPUs (AMD EPYC, Intel Xeon).", "RPBE single point on a slab in our DFT code, with a search for lower electronic states, 3 runs (111 to 113 atoms): 57 to 93 s each on 16 vCPUs (AMD EPYC, Intel Xeon).", "rev-vdW-DF2 force constants of an adsorbate by finite differences in our DFT code (113 atoms): 354 s on 16 vCPUs (AMD EPYC)."]}